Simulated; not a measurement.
{"formula": "Zr2CuZn2", "space_group": "C2/m", "property": "Bader charges", "method": {"name": "r²SCAN, with Bader's analysis of the density", "program": "our DFT code", "known_error": "In our tests on over 100 crystals, our DFT code's and VASP's mean charges of an element differed by 0.01 e in the median, and by about 0.3 e at most, in perchlorates, where our DFT code's match a calculation with all the electrons."}, "notes": ["Sites are numbered by element in the order of the structure's list, and are given only where an element's atoms differ by 0.05 e or more.", "A Bader charge is not an oxidation state: in a salt it's usually smaller, and in an alloy it also counts how the atoms share the space.", "Our own script averages the atoms' charges, and gives any maximum of the density on a bond between two like atoms of a non-metal or metalloid to those atoms.", "Electrons between the atoms, as in an electride, count as an atom's unless the density has a maximum there."], "caution": "The crystal's structure or ground state is in some doubt; see the notes after the results.", "values": {"mean_charges_e": {"Zr": 1.3, "Cu": -0.8, "Zn": -0.9}, "charges_of_unlike_sites_e": {"Zr1": 1.4, "Zr2": 1.21, "Zn1": -0.56, "Zn2": -1.24}, "mean_basin_volumes_Å3": {"Zr": 16.7, "Cu": 16.8, "Zn": 18.3}}, "structure": {"cell": {"a": 9.925, "b": 4.197, "c": 9.172, "beta": 114.89}, "sites": [["Zr", "4i", 0.015, 0, 0.3311], ["Zr", "4i", 0.1798, 0, 0.0925], ["Cu", "4i", 0.2696, 0, 0.6518], ["Zn", "4i", 0.3617, 0, 0.4292], ["Zn", "4i", 0.4817, 0, 0.1254]], "relaxed_in": "r²SCAN", "starting_structure": "a calculated one from the Alexandria database"}, "ground_state": {"method": "r²SCAN", "program": "our DFT code", "energy_above_hull_meV_per_atom": 83, "magnetic_order": "ferromagnetic", "kind_of_order_is_decided_in_this_method": false}, "notes_on_the_results": {"notes": ["The remaining notes are on the crystal's structure and ground state.", "The magnetic order is undecided, since the lowest states are too close to rank with confidence. DFT often gives a metal weak moments that the real one lacks, so this one's may not be real."]}, "run_times": {"this_property": ["Our DFT code, r²SCAN single point with Bader charges (10 atoms, 576 k-points, spin-polarised): 55 s on 16 vCPUs (AMD EPYC)."]}}